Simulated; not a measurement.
{"formula": "Zr4Zn3", "space_group": "I4/mmm", "property": "plasma frequency and Fermi velocity", "method": {"name": "r²SCAN", "program": "The DFT code and BoltzTraP2 26.3.1", "known_error": "In our tests on 28 metals, its plasma frequencies missed the measured ones by 13% in the median and were mostly too high, most of all in the magnets Fe and FeSn, at 1.7 and 2.6 times the measured."}, "notes": ["BoltzTraP2 interpolated the bands from 416 irreducible k-points. The sums over the Fermi surface are at 300 K, without spin–orbit coupling. The plasma frequency is Drude's, unscreened. All electrons are taken to have one mean free path λ, which isn't calculated. Correlations that make electrons heavier are left out.", "These are the figures of the magnetic order that is given, and can change much with that order."], "caution": "The crystal's structure or ground state is in some doubt; see the notes after the results.", "structure": {"cell": {"a": 3.13, "c": 27.667}, "sites": [["Zr", "4e", 0, 0, 0.1523], ["Zr", "4e", 0, 0, 0.4308], ["Zn", "2a", 0, 0, 0], ["Zn", "4e", 0, 0, 0.2754]], "relaxed_in": "r²SCAN", "starting_structure": "a calculated one from the Alexandria database"}, "values": {"plasma_frequency_eV": 3.54, "rms_fermi_velocity_1e5_m_per_s": 3.55, "resistivity_times_mean_free_path_1e-16_ohm_m2": 15.7, "lowest_plasma_frequency_eV": 2.63, "highest_plasma_frequency_eV": 3.92, "resistivity_times_mean_free_path_along_best_axis_1e-16_ohm_m2": 12.2, "resistivity_times_mean_free_path_along_worst_axis_1e-16_ohm_m2": 37.4, "spin_polarisation_of_current_percent": 2}, "ground_state": {"method": "r²SCAN", "program": "dft", "energy_above_hull_meV_per_atom": 97, "magnetic_order": "ferromagnetic", "kind_of_order_is_decided_in_this_method": false}, "notes_on_the_results": {"notes": ["The plasma frequency is 3.92 eV in the ab plane and 2.63 along c, with a root mean square of 3.54.", "The resistivity times λ is 12.2 × 10⁻¹⁶ Ω m² in the ab plane and 37.4 along c, with a harmonic mean of 15.7.", "The mean plasma frequency is 2.53 eV for the majority spin and 2.48 eV for the minority spin, which add in squares. In these sums the two spins have 0.45 and 0.29 states per eV and atom, with root-mean-square velocities of 3.24 and 3.98 × 10⁵ m/s. With one relaxation time, the current's spin polarisation is 2%, in favour of the majority spin.", "The remaining notes are on the crystal's structure and ground state.", "Another structure of this formula, one from Alexandria in space group P6/mmm, lies 78 meV per atom below the crystal.", "The magnetic order is undecided, since the lowest states are too close to rank with confidence. DFT often gives a metal weak moments that the real one lacks, so this one's may not be real."]}, "run_times": {"this_property": ["r²SCAN single point with band energies, 5 runs (7 atoms, 648 k-points, spin-polarised): from 11 s (bands at 72 k-points) to 32 s (bands at 320 k-points) on 16 vCPUs, summing to 90 s.", "BoltzTraP2, band interpolation and Boltzmann transport, 3 runs (7 atoms): from 5 s (11 bands, 72 irreducible k-points) to 7 s (13 bands, 198 irreducible k-points) on 4 vCPUs (AMD EPYC), summing to 18 s.", "Together these used 25 vCPU-minutes."]}}